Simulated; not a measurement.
{"formula": "Ti3Fe2Ga", "space_group": "P4/mmm", "property": "relaxed structure and formation energy", "method": {"name": "r²SCAN", "program": "dft", "known_error": "On magnetic metals in our tests, it missed measured formation enthalpies by 0.08 eV per atom and volumes by 2% on average. Its competing phases and elements may have used any of our builds. Put on one zero, their energies agreed within 0.13 meV per atom in nine of ten, but about one magnetic run in fifty ended in another state."}, "notes": ["A learned potential took the relaxation's first steps, and DFT finished it. No distortion of lower symmetry was looked for, except any that an order of spins or orbitals brings, so the crystal may be unstable against one.", "The hull is built from a list of measured and predicted phases of these elements, in the same method. Most of those were relaxed by a learned potential and then loosely by DFT, which in a few left the potential's cell as it was.", "In our tests the cohesive energies of 22 transition metals missed by 0.4 eV per atom on average, and a compound carries its elements' errors in proportion.", "The states at the Fermi level are averaged over about 0.1 eV.", "A label such as Ti1 counts that element's sites, in the structure's order.", "The formation energy is relative to ω-Ti (lower in r²SCAN than its usual form), ferromagnetic bcc Fe and α-Ga.", "Our list of phases has no other structure of this formula, so none was compared.", "r²SCAN puts the magnetic metals Cr, Fe and Co too low in energy beside many of their compounds, so one that has been made can seem unstable, most of all where that element is among its competing phases. In our tests, the formation energies of CoSb, Co₂P, Zr₂Co, HfCo₂, FeGe, FeSi and Cr₃Si lay about 0.1 to 0.2 eV per atom above measured ones, but those of Pt's alloys with Cr or Fe (CrPt₃, FePt, FePt₃ and Fe₃Pt) lay about as far below.", "r²SCAN can give a metal moments that are too large, or that the real one lacks, and can choose the wrong order."], "caution": "Some of these results are doubtful; see the notes after them.", "values": {"formation_energy_eV_per_atom": -0.325, "energy_above_hull_meV_per_atom": 24, "cohesive_energy_eV_per_atom": 4.7, "band_gap_eV": 0.0, "states_at_fermi_level_per_eV_per_atom": 0.42, "unenhanced_sommerfeld_coefficient_mJ_per_K2_per_mol_of_atoms": 0.98, "density_g_per_cm3": 6.34, "volume_Å3_per_atom": 14.18, "magnetic_order": "antiferromagnetic", "kind_of_order_is_decided_in_this_method": false, "net_moment_μB_per_formula_unit": 0.0, "dimensions_of_bonding": 3, "is_polar": false, "nearest_neighbours_Å": {"Ti–Fe": 2.55, "Ti–Ga": 2.73}, "neighbours": {"Ti1": "8 Fe at 2.65 Å and 6 Ti (2 at 2.88 and 4 at 3.06 Å)", "Ti2": "4 Fe at 2.55 Å, 4 Ga at 2.73 Å and 6 Ti (1 at 2.88, 4 at 3.06 and 1 at 3.32 Å)", "Fe": "8 Ti (4 at 2.55 and 4 at 2.65 Å), 1 Ga at 3.01 Å and 5 Fe at 3.06 Å", "Ga": "8 Ti at 2.73 Å, 2 Fe at 3.01 Å and 4 Ga at 3.06 Å"}, "lowest_mixture_of_other_formulas": [{"formula": "Ti5Ga3", "space_group": "I4/mcm", "share_of_atoms": 0.444, "formation_energy_eV_per_atom": -0.507, "structure_is_from": "the Materials Project"}, {"formula": "TiFe2", "space_group": "Fd-3m", "share_of_atoms": 0.333, "formation_energy_eV_per_atom": -0.218, "structure_is_by_analogy": true}, {"formula": "TiFe", "space_group": "Pm-3m", "share_of_atoms": 0.222, "formation_energy_eV_per_atom": -0.228, "structure_is_from": "the Materials Project"}], "energy_above_that_mixture_meV_per_atom": 24}, "structure": {"cell": {"a": 3.062, "c": 9.076}, "sites": [["Ti", "1a", 0, 0, 0], ["Ti", "2g", 0, 0, 0.3174], ["Fe", "2h", 0.5, 0.5, 0.1686], ["Ga", "1d", 0.5, 0.5, 0.5]], "relaxed_in": "r²SCAN", "before_relaxation": {"source": "a calculated one from the Alexandria database", "space_group": "P4/mmm", "cell": {"a": 3.026, "c": 9.143}, "sites": [["Ti", "1a", 0, 0, 0], ["Ti", "2g", 0, 0, 0.3137], ["Fe", "2h", 0.5, 0.5, 0.1634], ["Ga", "1d", 0.5, 0.5, 0.5]]}}, "notes_on_the_results": {"notes": ["The TiFe₂ in the mixture lies 7 meV per atom below a measured form, which is in space group P6_3/mmc (COD 1539904).", "The magnetic order is undecided, since the lowest states are too close to rank with confidence."]}, "run_times": {"relaxation_and_ground_state": ["The learned potential PET-OMat, first guess at the structure, which DFT may not use (6 atoms): 11 s on 4 vCPUs (AMD EPYC).", "r²SCAN single point, 3 runs (6 atoms, spin-polarised): from 15 s (128 k-points) to 41 s (486 k-points, light settings) on 4 vCPUs (AMD EPYC), summing to 87 s.", "r²SCAN relaxation, 3 runs (spin-polarised): from 11 s (6 atoms, 486 k-points, 6 steps) to 17 s (12 atoms, 243 k-points, 6 steps) on 16 vCPUs (AMD EPYC), summing to 42 s.", "r²SCAN single point, 18 runs: from 8 s (6 atoms, 486 k-points, spin-polarised, light settings) to 38 s (12 atoms, 294 k-points, spin-polarised, light settings) on 4 vCPUs (AMD EPYC), summing to 5.8 min.", "r²SCAN single point, 8 runs (12 atoms, spin-polarised): from 9 s (243 k-points, light settings) to 21 s (512 k-points) on 16 vCPUs (AMD EPYC), summing to 1.8 min.", "r²SCAN single point with band energies (12 atoms, 512 k-points, bands at 162 k-points, spin-polarised): 24 s on 16 vCPUs (AMD EPYC).", "Together these used 76 vCPU-minutes."]}}